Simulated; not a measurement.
{"formula": "C19H16O3", "space_group": "P-1", "property": "effective masses", "method": {"name": "r²SCAN+rVV10 without spin–orbit coupling or phonons, as the bare bands' conductivity masses, averaged over each edge's carriers at 300 K", "program": "The DFT code and BoltzTraP2 26.3.1"}, "notes": ["A carrier's mass is the harmonic mean over directions.", "The distance to the next band is the least at one k-point, among the states within 0.1 eV of the edge.", "A density-of-states mass gives the effective density of states at 300 K, and can lie under the conductivity mass where a band isn't parabolic.", "Values are capped at 50 mₑ. A heavier mass is only rough, and the interpolation's noise can make it far too light."], "caution": "The crystal's structure or ground state is in some doubt; see the notes after the results.", "structure": {"cell": {"a": 8.878, "b": 8.585, "c": 10.025, "alpha": 106.52, "beta": 95.96, "gamma": 108.76}, "sites": [["C", "2i", -0.0006, 0.3236, 0.111], ["C", "2i", 0.0223, 0.0541, 0.3509], ["C", "2i", 0.0381, 0.1405, 0.7043], ["C", "2i", 0.0743, 0.7676, 0.2671], ["C", "2i", 0.1081, 0.4938, 0.224], ["C", "2i", 0.1242, 0.9016, 0.6282], ["C", "2i", 0.1388, 0.741, 0.5889], ["C", "2i", 0.2043, 0.2055, 0.7145], ["C", "2i", 0.2594, 0.0571, 0.6657], ["C", "2i", 0.2943, 0.7352, 0.5871], ["C", "2i", 0.3192, 0.3847, 0.7739], ["C", "2i", 0.3073, 0.4983, 0.9005], ["C", "2i", 0.326, 0.0897, 0.0347], ["C", "2i", 0.4135, 0.0521, 0.6638], ["C", "2i", 0.4295, 0.8888, 0.6236], ["C", "2i", 0.4489, 0.4467, 0.7101], ["C", "2i", 0.4202, 0.6668, 0.9614], ["C", "2i", 0.4509, 0.2707, 0.1022], ["C", "2i", 0.4399, 0.3831, 0.2296], ["H", "2i", 0.032, 0.6233, 0.5628], ["H", "2i", 0.0444, 0.6558, 0.986], ["H", "2i", 0.0667, 0.2366, 0.0847], ["H", "2i", 0.1068, 0.7413, 0.8521], ["H", "2i", 0.1542, 0.4728, 0.3201], ["H", "2i", 0.2122, 0.5654, 0.1885], ["H", "2i", 0.2187, 0.0923, -0.0283], ["H", "2i", 0.2099, 0.4509, 0.9523], ["H", "2i", 0.3096, 0.6104, 0.5605], ["H", "2i", 0.2847, 0.0314, 0.1145], ["H", "2i", 0.3721, 0.0048, 0.9613], ["H", "2i", 0.344, 0.3341, 0.2829], ["H", "2i", 0.4574, 0.3628, 0.6096], ["H", "2i", 0.4081, 0.7519, 0.0597], ["H", "2i", 0.4493, 0.1147, 0.3759], ["H", "2i", 0.522, 0.1688, 0.6941], ["O", "2i", 0.0124, 0.6008, 0.2637], ["O", "2i", 0.1613, 0.1587, 0.3759], ["O", "2i", 0.2103, 0.835, 0.2491]], "relaxed_in": "r²SCAN+rVV10", "starting_structure": "a measured one from the Crystallography Open Database"}, "values": {"electron_mass_mₑ": 7.6, "electron_masses_by_direction_mₑ": {"at 12° from the normal to the bc plane": 4.1, "at 3° from b": 7.0, "at 3° from the normal to the ab plane": "over 50"}, "electron_density_of_states_mass_mₑ": 6.5, "effective_density_of_conduction_states_at_300_K_per_cm3": 4.2e+20, "conduction_bottom_at": "Γ", "distance_to_the_next_conduction_band_eV": 0.34, "hole_mass_mₑ": 3.3, "hole_masses_by_direction_mₑ": {"at 3° from [1−11]": 1.9, "at 22° from the normal to the ac plane": 2.7, "at 7° from [10−1]": "over 50"}, "hole_density_of_states_mass_mₑ": 4.3, "effective_density_of_valence_states_at_300_K_per_cm3": 2.2e+20, "valence_top_at": "Γ", "distance_to_the_next_valence_band_eV": 0.08}, "ground_state": {"method": "r²SCAN+rVV10", "program": "dft", "energy_above_hull_meV_per_atom": 189, "magnetic_order": "none"}, "notes_on_the_results": {"notes": ["Electrons, whose edge lies at Γ: 4.10 mₑ at 12° from the normal to the bc plane, 7.03 at 3° from b and 120 at 3° from the normal to the ab plane, with a harmonic mean of 7.60. Their density-of-states mass, with all bands and valleys, is 6.54 mₑ. At the edge's own wavevector, the next band lies 0.53 eV higher. Among the states within 0.1 eV of the edge, that vertical distance falls to about 0.34 eV.", "Holes, whose edge lies at Γ: 1.91 mₑ at 3° from [1−11], 2.74 at 22° from the normal to the ac plane and 56 at 7° from [10−1], with a harmonic mean of 3.31. Their density-of-states mass, with all bands and valleys, is 4.28 mₑ. At the edge's own wavevector, the next band lies 0.39 eV lower. Among the states within 0.1 eV of the edge, that vertical distance falls to about 0.08 eV.", "The remaining notes are on the crystal's structure and ground state.", "Its volume ends 10% smaller and its cell's c ends 8% shorter than in the measured structure from which it began. The calculation leaves out thermal and zero-point expansion.", "In our tests on crystals of molecules, so narrow a gap in r²SCAN+rVV10 was typically 25 to 40% narrower than HSE06's, which may itself be too narrow."], "on_the_method": {"known_error": "We have no test on crystals of molecules or on bands as narrow as its electrons' and holes', whose masses depend strongly on the functional, and whose real carriers often hop as small polarons."}}, "run_times": {"this_property": ["r²SCAN+rVV10 single point with band energies, 6 runs (76 atoms, 18 k-points): from 30 s (bands at 42 k-points) to 2.1 min (bands at 320 k-points) on 16 vCPUs (Intel Xeon), summing to 8.1 min.", "BoltzTraP2, band interpolation and Boltzmann transport (76 atoms, 6 bands, 710 irreducible k-points): 24 s on 4 vCPUs (AMD EPYC).", "Together these used 2.2 vCPU-hours."]}}